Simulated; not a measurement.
{"formula": "CaCu2P4", "space_group": "Fddd", "property": "relaxed structure and formation energy", "method": {"name": "r²SCAN", "program": "dft", "known_error": "On compounds other than oxides and halides in our tests, it missed measured formation enthalpies by 0.06 eV per atom and volumes by 1.6% on average. Its competing phases and elements may have used any of our builds. Put on one zero, their energies agreed within 0.13 meV per atom in nine of ten, but about one magnetic run in fifty ended in another state."}, "notes": ["A learned potential took the relaxation's first steps, and DFT finished it. No distortion of lower symmetry was looked for, except any that an order of spins or orbitals brings, so the crystal may be unstable against one.", "The hull is built from a list of measured and predicted phases of these elements, in the same method. Most of those were relaxed by a learned potential and then loosely by DFT, which in a few left the potential's cell as it was.", "In our tests the cohesive energies of 22 transition metals missed by 0.4 eV per atom on average, and a compound carries its elements' errors in proportion.", "The states at the Fermi level are averaged over about 0.1 eV.", "The formation energy is relative to fcc Ca, fcc Cu and black P (measured enthalpies usually start from red P or else from white P, which lies higher).", "Our list of phases has no other structure of this formula, so none was compared."], "structure": {"origin_choice": 2, "cell": {"a": 5.248, "b": 9.541, "c": 19.56}, "sites": [["Ca", "8a", 0.125, 0.125, 0.125], ["Cu", "16g", 0.125, 0.125, 0.4984], ["P", "32h", 0.0499, 0.3066, 0.5737]], "relaxed_in": "r²SCAN", "before_relaxation": {"source": "a guess, made by putting other elements into another crystal's structure, and relaxing or resizing it with learned potentials", "space_group": "Fddd", "origin_choice": 2, "cell": {"a": 5.269, "b": 9.623, "c": 19.41}, "sites": [["Ca", "8a", 0.125, 0.125, 0.125], ["Cu", "16g", 0.125, 0.125, 0.5003], ["P", "32h", 0.0498, 0.3098, 0.5727]]}}, "values": {"formation_energy_eV_per_atom": -0.49, "energy_above_hull_meV_per_atom": 35, "cohesive_energy_eV_per_atom": 3.84, "band_gap_eV": 0.0, "states_at_fermi_level_per_eV_per_atom": 0.13, "unenhanced_sommerfeld_coefficient_mJ_per_K2_per_mol_of_atoms": 0.31, "density_g_per_cm3": 3.95, "volume_Å3_per_atom": 17.49, "magnetic_order": "none", "dimensions_of_bonding": 3, "is_polar": false, "nearest_neighbours_Å": {"P–P": 2.16, "Cu–P": 2.31, "Ca–P": 3.0}, "neighbours": {"Ca": "8 P (4 at 3.00 and 4 at 3.22 Å) [4 more P at 3.62 Å]", "Cu": "4 P at 2.31 Å and 2 Cu at 2.72 Å [CuP₄ tetrahedron, angles 101 to 118°]", "P": "2 P at 2.16 and 2.25 Å, 2 Cu at 2.31 Å and 2 Ca at 3.00 and 3.22 Å"}, "shortest_distances_of_other_pairs_Å": {"Ca–Cu": 3.61}, "lowest_mixture_of_other_formulas": [{"formula": "Ca2Cu3P4", "space_group": "Ibam", "share_of_atoms": 0.617, "formation_energy_eV_per_atom": -0.733, "structure_is_from": "OQMD"}, {"formula": "Cu2P7", "space_group": "C2/m", "share_of_atoms": 0.36, "formation_energy_eV_per_atom": -0.154, "structure_is_from": "the Materials Project"}, {"formula": "CaP3", "space_group": "P-1", "share_of_atoms": 0.023, "formation_energy_eV_per_atom": -0.753, "structure_is_from": "the Materials Project"}], "energy_above_that_mixture_meV_per_atom": 35}, "notes_on_the_results": {"notes": ["Through its 8 P, Ca shares edges with 4 Ca, and corners with 16 Cu. Through its 4 P, Cu shares edges with 2 Cu, and corners with 8 Ca.", "The relaxed crystal is itself among the listed phases, one built by analogy with a form of BaCu₂P₄.", "No moments survive from a start with parallel spins.", "It has no gap, as the valence and conduction bands overlap, by at least 0.41 eV."]}, "run_times": {"relaxation_and_ground_state": ["The learned potential PET-MAD, first guess at the structure, which DFT may not use (14 atoms): 15 s on 4 vCPUs (AMD EPYC).", "r²SCAN single point, 2 runs (14 atoms): 14 s (160 k-points, light settings) and 16 s (48 k-points, spin-polarised) on 4 vCPUs (AMD EPYC).", "r²SCAN single point, 2 runs (14 atoms): 10 s (160 k-points, spin-polarised, light settings) and 11 s (384 k-points) on 16 vCPUs (AMD EPYC).", "r²SCAN relaxation (14 atoms, 160 k-points, 6 steps): 13 s on 16 vCPUs (AMD EPYC).", "r²SCAN single point with band energies, 4 runs (14 atoms, 240 k-points): from 8 s (bands at 17 k-points) to 29 s (bands at 638 k-points) on 16 vCPUs, summing to 76 s.", "Together these used 32 vCPU-minutes."]}}